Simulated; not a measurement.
{"material": "amorphous Ge₂₅Sn₁₂Te₆₃", "nominal_atomic_percent": {"Ge": 25.0, "Sn": 12.0, "Te": 63.0}, "how_its_cells_were_made": "A learned potential (a NEP) cooled 6 melts of about 100 atoms (starting temperature 1200 K) at 0.7 to 2.1 K/ps, under 0.3 GPa, and another, PET-MAD, annealed them. VASP, in r²SCAN+rVV10 without spin, then relaxed each glass's atoms and volume at 0 K. The melts were cooled under a load, which was chosen to bring six trial glasses near their measured densities. So fast a quench leaves more disorder than a real glass has, and the composition may really crystallise or unmix.", "cell": "Number 1 of 6. One cell's values scatter about the glass's.", "atoms_in_the_cell": {"Ge": 25, "Sn": 12, "Te": 63}, "structure": {"method": "A learned potential's quench, last relaxed in r²SCAN+rVV10 by our DFT code.", "cubic_cell_side_angstrom": 14.845, "positions_angstrom": {"Ge": [[11.09, 12.28, 9.85], [1.83, 3.24, 12.26], [4.54, 14.46, 5.51], [13.53, 6.89, 13.14], [4.13, 2.93, 9.16], [4.0, 11.5, 10.53], [0.48, 10.4, 13.4], [14.22, 8.64, 4.74], [13.77, 1.02, 12.05], [7.05, 11.87, 5.48], [11.56, 0.16, 7.61], [11.88, 6.86, 1.85], [9.77, 5.51, 13.99], [9.93, 5.92, 11.56], [13.28, 11.6, 2.11], [4.73, 0.52, 0.79], [0.01, 8.47, 7.21], [3.43, 9.98, 5.19], [7.56, 12.1, 12.41], [13.23, 0.74, 1.56], [4.27, 11.96, 8.09], [11.09, 13.67, 13.83], [11.76, 2.79, 4.12], [10.93, 9.54, 6.81], [7.8, 4.48, 5.36]], "Sn": [[10.47, 9.87, 13.58], [8.55, 2.85, 1.97], [1.95, 13.13, 2.33], [3.99, 4.32, 0.72], [6.07, 4.67, 11.9], [14.46, 2.43, 8.83], [8.34, 4.3, 8.56], [2.92, 14.53, 12.6], [1.14, 7.7, 1.51], [5.8, 1.59, 4.22], [3.11, 7.37, 12.68], [13.58, 12.12, 6.14]], "Te": [[0.99, 4.53, 7.37], [11.93, 6.14, 5.89], [2.27, 1.22, 9.92], [6.53, 11.28, 1.59], [10.78, 13.34, 5.65], [5.71, 10.01, 7.07], [7.68, 6.63, 10.4], [10.76, 0.72, 2.87], [10.03, 14.81, 9.69], [5.66, 13.46, 11.24], [8.16, 3.46, 13.99], [14.28, 6.19, 3.79], [1.58, 12.16, 11.32], [9.71, 7.29, 7.35], [7.08, 10.06, 13.97], [1.51, 5.27, 14.27], [13.32, 8.82, 0.21], [1.11, 10.05, 3.34], [12.25, 4.93, 14.7], [3.06, 6.34, 3.61], [4.1, 12.96, 0.01], [8.07, 1.8, 5.9], [5.75, 5.69, 6.84], [8.27, 10.19, 3.55], [5.82, 14.1, 7.75], [11.63, 7.88, 11.42], [4.92, 9.15, 11.02], [2.95, 1.25, 2.52], [0.85, 1.25, 13.97], [2.01, 12.0, 6.73], [10.32, 4.97, 3.5], [10.76, 12.35, 1.19], [3.63, 5.26, 10.31], [14.09, 3.73, 11.47], [9.28, 7.52, 0.69], [5.49, 6.49, 14.18], [2.62, 7.5, 6.44], [14.07, 13.72, 3.66], [11.78, 1.36, 13.89], [4.71, 2.14, 13.53], [12.91, 10.04, 8.43], [12.53, 12.24, 12.2], [8.66, 14.32, 13.15], [2.22, 0.54, 6.19], [7.05, 7.52, 5.01], [0.64, 7.86, 11.1], [9.32, 11.59, 7.34], [13.92, 14.09, 8.24], [9.0, 10.69, 10.77], [14.05, 2.95, 2.92], [5.0, 8.24, 3.15], [11.64, 2.71, 6.84], [7.06, 0.24, 1.99], [14.83, 12.63, 0.12], [4.65, 12.37, 3.94], [3.7, 3.0, 6.5], [6.21, 4.23, 3.14], [11.88, 9.84, 4.28], [2.79, 9.51, 14.6], [6.57, 2.28, 9.9], [10.55, 3.68, 10.47], [13.78, 6.26, 8.23], [2.02, 9.14, 8.96]]}}, "density": {"method": "The volume that VASP's r²SCAN+rVV10 gave after the learned potential's quench.", "known_error": "It was about 4% under the measured density in 32 chalcogenide glasses and films.", "g_per_cm3": 5.72}, "thermal_conductivity": {"method": "Calculated by the harmonic theory of Allen and Feldman, in r²SCAN+rVV10 without spin, by our plane-wave PAW DFT code. That relaxed the cell's atoms again at its volume, to 0.003 eV/Å, and found its force constants by perturbation theory, at 300 eV and Γ. They were interpolated to 4×4×4 wavevectors. The long-ranged forces of the Born charges are left out in this cell, where the filled and empty levels at that k-point, which may be a defect's, lie within 0.5 eV, and the levels there are smeared by 0.05 eV. A mode's diffusivity sums its couplings to the others by the heat flux, and we gave that sum's delta function a Gaussian's standard deviation of 0.29 meV, which is four spacings of the lower half of the modes. The modes have Bose–Einstein statistics, and the structure is frozen at every temperature. Anharmonicity, the long free paths of sound waves, any electrons' heat and a film's interfaces are left out.", "known_error": "It usually reads low, and it failed its check on changes. For about 35 chalcogenide glasses and films at room temperature, it gave a median of about 0.75 of the measured value, and 0.6 to 1.15 for eight in ten. Most bulk selenides read about 0.7, as did Ge₂Sb₂Te₅, the best-measured film, while one laboratory's films and two Te-rich glasses mostly read high. It followed the changes among bulk Ge–Ga–Se glasses, but among like tellurides it did worse than assuming none. Other temperatures are unchecked, and many such glasses soften or crystallise below 600 K.", "at_300_k_w_per_m_k": 0.165, "along_x_y_and_z_at_300_k_w_per_m_k": [0.153, 0.164, 0.177], "by_temperature_w_per_m_k": {"100 K": 0.154, "150 K": 0.16, "200 K": 0.163, "250 K": 0.164, "300 K": 0.165, "400 K": 0.165, "500 K": 0.165, "600 K": 0.166}}, "notes_on_the_results": {"remarks": ["2 of the 6 melts showed Bragg peaks at first, and ended amorphous only when cooled again, faster."]}, "run_times": ["r²SCAN+rVV10 relaxation, perturbation theory and Allen–Feldman sums in our DFT code (100 atoms): 2,954 s on 16 vCPUs (AMD EPYC)."]}